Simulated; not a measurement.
{"formula": "SrCeScO4", "space_group": "Cmc2_1", "property": "effective masses", "method": {"name": "r²SCAN+U without spin–orbit coupling or phonons, as the bare bands' conductivity masses, averaged over each edge's carriers at 300 K", "program": "The DFT code and BoltzTraP2 26.3.1"}, "notes": ["A carrier's mass is the harmonic mean over directions.", "The distance to the next band is the least at one k-point, among the states within 0.1 eV of the edge.", "A density-of-states mass is that of one band with both spins which would hold as many carriers.", "The moments are held in their order, which a real crystal may have lost at 300 K. Another order, even of nearly the same energy, can halve or double a heavy mass.", "Values are capped at 50 mₑ. A heavier mass is only rough, and the interpolation's noise can make it far too light.", "These masses can depend strongly on the U, and with the same U two codes differed by a quarter in one of our tests. Real carriers in such a crystal may hop as small polarons, which are left out.", "Coordinates of k are in the reciprocal axes of the conventional cell.", "The remaining notes are on the crystal's structure and ground state.", "In our tests on UO₂, CeO₂ and CeF₃, the gap in r²SCAN+U was about 1 to 3 eV too narrow (against the measured gaps in Chen and Kaltsoyannis, J. Phys. Chem. C 126, 11426, 2022; Lukens et al., Chemical Science, 2023; and Itoh et al., Journal of Luminescence, 2009).", "r²SCAN+U can choose the wrong magnetic order, or give one to a crystal that really has none."], "caution": "Some of these results are doubtful; see the notes after them.", "structure": {"cell": {"a": 5.672, "b": 12.335, "c": 5.847}, "sites": [["Sr", "4a", 0, 0.1049, 0], ["Ce", "4a", 0, 0.3922, 0.026], ["Sc", "4a", 0, 0.2462, 0.5164], ["O", "4a", 0, 0.0834, 0.5779], ["O", "4a", 0, 0.4294, 0.4279], ["O", "8b", 0.2447, 0.273, 0.7709]], "relaxed_in": "r²SCAN+U (U = 1 eV on Ce)", "starting_structure": "a calculated one from the Materials Project"}, "values": {"electron_mass_mₑ": 20, "electron_masses_by_direction_mₑ": {"along c": 7.2, "along b": "over 50", "along a": "over 50"}, "electron_density_of_states_mass_mₑ": 14, "effective_density_of_conduction_states_at_300_K_per_cm3": 1.3e+21, "conduction_bottom_at": "zone-boundary point k = (0.5, 0.5, 0)", "distance_to_the_next_conduction_band_of_its_spin_eV": 0.02, "distance_to_the_conduction_bottom_of_the_other_spin_eV": 0.46, "hole_mass_mₑ": "over 50", "hole_masses_by_direction_mₑ": {"along c": "over 50", "along b": "over 50", "along a": "over 50"}, "hole_density_of_states_mass_mₑ": 18, "effective_density_of_valence_states_at_300_K_per_cm3": 1.9e+21, "valence_top_at": "Γ", "distance_to_the_next_valence_band_of_its_spin_eV": 0.0, "distance_to_the_valence_top_of_the_other_spin_eV": 2.07}, "ground_state": {"method": "r²SCAN+U", "program": "dft", "energy_above_hull_meV_per_atom": 35, "magnetic_order": "ferromagnetic", "kind_of_order_is_decided_in_this_method": false}, "notes_on_the_results": {"notes": ["Electrons, whose edge lies at the zone-boundary point k = (0.5, 0.5, 0): 7.18 mₑ along c, 110 along b and 220 along a, with a harmonic mean of 19.6. Their density-of-states mass, that of one band with both spins which would hold as many carriers as all their valleys do, is 13.6 mₑ. At the edge's own wavevector, the next band of its spin lies 0.15 eV higher. Among the states within 0.1 eV of the edge, that vertical distance falls to about 0.02 eV. The other spin's edge lies about 0.46 eV higher.", "Holes, whose edge lies at Γ: 74 mₑ along c, 82 along b and 110 along a, with a harmonic mean of 86. Their density-of-states mass, that of one band with both spins which would hold as many carriers as all their valleys do, is 17.8 mₑ. At the edge's own wavevector, the next band of its spin lies 0.10 eV lower. Among the states within 0.1 eV of the edge, that vertical distance falls to zero. The other spin's edge lies about 2.07 eV lower.", "HSE06 puts the conduction bottom at zone-boundary point k = (0, 1, 0), so the electrons' masses may differ from these.", "The gap of these bands, 1.82 eV, is well under HSE06's, 3.93, so their edges may be other states than the real ones, or have other shapes.", "The conduction band may be cerium's 4f, which r²SCAN misplaces.", "The remaining notes are on the crystal's structure and ground state.", "The magnetic order is undecided, since the lowest states are too close to rank with confidence."], "on_the_method": {"known_error": "We have no test on magnets or on bands as narrow as its electrons' and holes', whose masses depend strongly on the functional and the U, and whose real carriers often hop as small polarons."}}, "run_times": {"this_property": ["r²SCAN+U single point with band energies, 5 runs (14 atoms, 200 k-points, spin-polarised): from 60 s (bands at 1 k-point) to 2.5 min (bands at 320 k-points) on 16 vCPUs (Intel Xeon), summing to 8.9 min.", "BoltzTraP2, band interpolation and Boltzmann transport (14 atoms, 10 bands, 171 irreducible k-points): 4 s on 4 vCPUs (AMD EPYC).", "Together these used 2.4 vCPU-hours."]}}